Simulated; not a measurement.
{"formula": "Ca2IrZn3", "space_group": "P6_3/mmc", "property": "plasma frequency and Fermi velocity", "method": {"name": "r²SCAN", "program": "The DFT code and BoltzTraP2 26.3.1", "known_error": "In our tests on 28 metals, its plasma frequencies missed the measured ones by 13% in the median and were mostly too high, most of all in the magnets Fe and FeSn, at 1.7 and 2.6 times the measured."}, "notes": ["BoltzTraP2 interpolated the bands from 488 irreducible k-points. The sums over the Fermi surface are at 300 K, without spin–orbit coupling. The plasma frequency is Drude's, unscreened. All electrons are taken to have one mean free path λ, which isn't calculated. Correlations that make electrons heavier are left out."], "values": {"plasma_frequency_eV": 4.24, "rms_fermi_velocity_1e5_m_per_s": 4.86, "resistivity_times_mean_free_path_1e-16_ohm_m2": 14.2, "lowest_plasma_frequency_eV": 4.05, "highest_plasma_frequency_eV": 4.59, "resistivity_times_mean_free_path_along_best_axis_1e-16_ohm_m2": 12.3, "resistivity_times_mean_free_path_along_worst_axis_1e-16_ohm_m2": 15.4}, "structure": {"cell": {"a": 5.362, "c": 8.932}, "sites": [["Ca", "4f", "1/3", "2/3", 0.052], ["Ir", "2a", 0, 0, 0], ["Zn", "6h", 0.8388, 0.6776, 0.25]], "relaxed_in": "r²SCAN", "starting_structure": "a calculated one from the Alexandria database"}, "ground_state": {"method": "r²SCAN", "program": "dft", "energy_above_hull_meV_per_atom": 0, "magnetic_order": "none"}, "notes_on_the_results": {"notes": ["The plasma frequency is 4.05 eV in the ab plane and 4.59 along c, with a root mean square of 4.24. On their own k-mesh, these sums have 0.54 states per eV and atom at the Fermi level.", "The resistivity times λ is 15.4 × 10⁻¹⁶ Ω m² in the ab plane and 12.3 along c, with a harmonic mean of 14.2."]}, "run_times": {"this_property": ["r²SCAN single point with band energies (12 atoms, 320 k-points, bands at 48 k-points): 22 s on 4 vCPUs (AMD EPYC).", "r²SCAN single point with band energies, 6 runs (12 atoms, 320 k-points): from 12 s (bands at 95 k-points) to 21 s (bands at 320 k-points) on 16 vCPUs (AMD EPYC), summing to 89 s.", "BoltzTraP2, band interpolation and Boltzmann transport, 4 runs (12 atoms): from 6 s (7 bands, 48 irreducible k-points) to 9 s (8 bands, 488 irreducible k-points) on 4 vCPUs (AMD EPYC), summing to 27 s.", "Together these used 27 vCPU-minutes."]}}